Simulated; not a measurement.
{"formula": "Li2GeO3", "space_group": "Cmc2_1", "property": "the optical frequencies, with the atoms that move in each", "method": {"name": "lattice dynamics at Γ, starting from the crystal as relaxed in PBE+D3", "program": "our DFT code", "run_in": "PBE+D3", "as_run": ["Our DFT code calculated the vibrations at Γ by perturbation theory in PBE+D3, for the relaxed crystal."], "in_general": "The harmonic frequencies at the zone centre of the primitive cell are calculated in the ground state's own method and magnetic order, for a metal or an insulator. They leave out the longitudinal shift, anharmonicity and the rest of the zone, so they can't show that a crystal is stable. Against 15 or more crystals' measurements, r²SCAN's and HSE06's highest frequency was typically 2 or 3% off, more if soft. Our DFT code gives the force constants, or VASP the forces on displaced atoms, from which our own scripts take them. The scripts impose the crystal's symmetry and the acoustic sum rule, and find the modes."}, "notes": ["Our DFT code calculated the vibrations at Γ by perturbation theory in PBE+D3, for the relaxed crystal."], "structure": {"cell": {"a": 9.569, "b": 5.445, "c": 4.872}, "sites": [["Li", "8b", 0.1751, 0.1588, 0], ["Ge", "4a", 0, 0.3196, 0.4906], ["O", "4a", 0, 0.3614, 0.8651], ["O", "8b", 0.1549, 0.1796, 0.3954]], "relaxed_in": "PBE+D3", "starting_structure": "a measured one from the Crystallography Open Database"}, "values": {"lowest_optical_vibration_at_Γ_in_cm⁻¹": 149, "highest_vibration_at_Γ_without_the_longitudinal_shift_in_cm⁻¹": 780}, "notes_on_the_results": {"notes": ["Optical vibrations at Γ in cm⁻¹, each with the element that has the largest share of its kinetic energy: 149 (62% Ge), 165 (53% Ge), 243 (73% Ge), 248 (89% O), 257 (41% O), 259 (87% O), 277 (55% O), 288 (62% O), 296 (76% O), 313 (63% O), 346 (69% Li), 367 (72% Li), 373 (65% Li), 376 (54% Li), 383 (59% O), 390 (65% O), 394 (66% O), 440 (74% Li), 456 (76% Li), 462 (82% Li), 476 (78% O), 491 (83% Li), 501 (91% Li), 503 (91% Li), 505 (74% Li), 507 (79% Li), 543 (81% O), 638 (94% O), 679 (89% O), 762 (96% O), 779 (91% O), 779 (79% O), 780 (79% O). In a polar crystal these are the transverse frequencies.", "Each element's frequency in cm⁻¹, if one of its atoms moved in every primitive cell, all in step, with the other atoms held, as a root mean square over sites and directions: Li 424, Ge 347 and O 496. The root mean square of all the frequencies at Γ, with the three acoustic ones as zero, is 450 cm⁻¹."]}, "run_times": {"this_calculation": ["Our DFT code, PBE+D3 DFPT Γ-point phonons with their ground state (12 atoms, 96 k-points): 29 s on 16 vCPUs (Intel Xeon)."]}}